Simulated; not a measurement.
{"formula": "Mn3O2F4", "space_group": "P4_2/mnm", "property": "infrared spectrum", "method": {"name": "r²SCAN+U (U = 1.7 eV on Mn), from the harmonic vibrations at Γ and the Born charges, with those charges from Berry phases, and with the electronic permittivity in HSE06", "program": "dft", "known_error": "In our tests of r²SCAN on 200 measured infrared and Raman lines of 41 crystals, half of the frequencies were within 1.6% and nine in ten within 7%, soft ones worst, but no intensity was compared with a measurement; none of those tests was on a magnet."}, "notes": ["In our tests HSE06's electronic permittivity was 5% below the measured one in MnO, and 7 to 25% below PBEsol+U's in four oxides.", "By symmetry, the optical modes are 4A1g + 2B1g + 4B2g + 6Eg, seen in Raman spectra alone; 4A2u + 8Eu, seen in infrared spectra alone; and A1u + 2A2g + 5B1u + B2u, seen in neither.", "Only a few kinds of bond are examined in naming a mode's motion, so it may also stretch others.", "The magnetic order has less symmetry than the atoms, and the modes are averaged over its domains, so any splitting that it causes is left out.", "The lines are at their harmonic, transverse frequencies. Stability away from Γ wasn't calculated. Intensities are areas, averaged over directions and for a mole of the formula as it's written. A relative one has the largest as 100, and is null where symmetry forbids the line. Brackets give the direction of the field that is absorbed. Only the main shares of the kinetic energy are given.", "The remaining notes are on the crystal's structure and ground state.", "In our tests on five chlorides and bromides, the gap in r²SCAN with a U was up to 1.5 eV too narrow. We have tested no fluoride, whose gap may be several eV too narrow.", "r²SCAN+U can choose the wrong magnetic order, or give one to a crystal that really has none."], "caution": "Some of these results are doubtful; see the notes after them.", "values": {"infrared_active_lines": 12, "strongest_line_cm-1": 354, "its_intensity_km_per_mol": 744, "total_intensity_km_per_mol": 3448, "highest_polar_longitudinal_frequency_cm-1": 711, "lines": [{"frequency_cm-1": 67, "symmetry": "B1g", "relative_intensity": null, "raman_active": true, "kinetic_energy": "F 85%, O 15%"}, {"frequency_cm-1": 103, "symmetry": "Eu (⊥ c)", "relative_intensity": 0, "raman_active": false, "kinetic_energy": "Mn 86%"}, {"frequency_cm-1": 114, "symmetry": "A1u", "relative_intensity": null, "raman_active": false, "kinetic_energy": "F 100%"}, {"frequency_cm-1": 125, "symmetry": "Eg", "relative_intensity": null, "raman_active": true, "kinetic_energy": "F 50%, Mn 48%"}, {"frequency_cm-1": 141, "symmetry": "B1u", "relative_intensity": null, "raman_active": false, "kinetic_energy": "Mn 73%, F 20%"}, {"frequency_cm-1": 171, "symmetry": "Eu (⊥ c)", "relative_intensity": 20, "raman_active": false, "kinetic_energy": "Mn 73%, O 24%"}, {"frequency_cm-1": 189, "symmetry": "Eu (⊥ c)", "relative_intensity": 25, "raman_active": false, "kinetic_energy": "F 66%, O 19%, Mn 16%"}, {"frequency_cm-1": 204, "symmetry": "Eg", "relative_intensity": null, "raman_active": true, "kinetic_energy": "F 61%, Mn 35%"}, {"frequency_cm-1": 204, "symmetry": "A2g", "relative_intensity": null, "raman_active": false, "kinetic_energy": "O 67%, F 33%"}, {"frequency_cm-1": 229, "symmetry": "Eu (⊥ c)", "relative_intensity": 0, "raman_active": false, "kinetic_energy": "Mn 60%, O 22%, F 18%"}, {"frequency_cm-1": 239, "symmetry": "Eg", "relative_intensity": null, "raman_active": true, "kinetic_energy": "Mn 86%", "motion": "stretches Mn–F"}, {"frequency_cm-1": 241, "symmetry": "B1g", "relative_intensity": null, "raman_active": true, "kinetic_energy": "O 85%, F 15%"}, {"frequency_cm-1": 242, "symmetry": "B2u", "relative_intensity": null, "raman_active": false, "kinetic_energy": "F 100%"}, {"frequency_cm-1": 256, "symmetry": "B1u", "relative_intensity": null, "raman_active": false, "kinetic_energy": "Mn 74%, O 15%"}, {"frequency_cm-1": 261, "symmetry": "A2g", "relative_intensity": null, "raman_active": false, "kinetic_energy": "F 67%, O 33%"}, {"frequency_cm-1": 264, "symmetry": "A2u (∥ c)", "relative_intensity": 10, "raman_active": false, "kinetic_energy": "Mn 90%"}, {"frequency_cm-1": 278, "symmetry": "Eu (⊥ c)", "relative_intensity": 73, "raman_active": false, "kinetic_energy": "Mn 59%, O 33%"}, {"frequency_cm-1": 281, "symmetry": "B2g", "relative_intensity": null, "raman_active": true, "kinetic_energy": "Mn 49%, F 48%"}, {"frequency_cm-1": 282, "symmetry": "Eg", "relative_intensity": null, "raman_active": true, "kinetic_energy": "F 98%", "motion": "stretches Mn–F"}, {"frequency_cm-1": 310, "symmetry": "A1g", "relative_intensity": null, "raman_active": true, "kinetic_energy": "F 72%, Mn 25%"}, {"frequency_cm-1": 311, "symmetry": "Eu (⊥ c)", "relative_intensity": 1, "raman_active": false, "kinetic_energy": "F 88%", "motion": "stretches Mn–F"}, {"frequency_cm-1": 354, "symmetry": "A2u (∥ c)", "relative_intensity": 100, "raman_active": false, "kinetic_energy": "F 75%, Mn 24%", "motion": "stretches Mn–F"}, {"frequency_cm-1": 371, "symmetry": "B1u", "relative_intensity": null, "raman_active": false, "kinetic_energy": "F 77%, Mn 23%", "motion": "stretches Mn–F"}, {"frequency_cm-1": 380, "symmetry": "A1g", "relative_intensity": null, "raman_active": true, "kinetic_energy": "F 79%, Mn 20%", "motion": "stretches Mn–F"}, {"frequency_cm-1": 385, "symmetry": "Eu (⊥ c)", "relative_intensity": 19, "raman_active": false, "kinetic_energy": "F 79%", "motion": "stretches Mn–F"}, {"frequency_cm-1": 390, "symmetry": "Eg", "relative_intensity": null, "raman_active": true, "kinetic_energy": "F 74%, O 15%", "motion": "stretches Mn–F"}, {"frequency_cm-1": 393, "symmetry": "B2g", "relative_intensity": null, "raman_active": true, "kinetic_energy": "F 80%", "motion": "stretches Mn–F"}, {"frequency_cm-1": 404, "symmetry": "B1u", "relative_intensity": null, "raman_active": false, "kinetic_energy": "F 90%", "motion": "stretches Mn–F"}, {"frequency_cm-1": 436, "symmetry": "A1g", "relative_intensity": null, "raman_active": true, "kinetic_energy": "F 48%, Mn 45%", "motion": "stretches Mn–F"}, {"frequency_cm-1": 484, "symmetry": "A2u (∥ c)", "relative_intensity": 55, "raman_active": false, "kinetic_energy": "F 89%", "motion": "stretches Mn–F"}, {"frequency_cm-1": 499, "symmetry": "Eg", "relative_intensity": null, "raman_active": true, "kinetic_energy": "O 74%, Mn 19%", "motion": "stretches Mn–O"}, {"frequency_cm-1": 562, "symmetry": "B2g", "relative_intensity": null, "raman_active": true, "kinetic_energy": "F 64%, O 19%, Mn 17%", "motion": "stretches Mn–F"}, {"frequency_cm-1": 601, "symmetry": "Eu (⊥ c)", "relative_intensity": 90, "raman_active": false, "kinetic_energy": "O 69%, Mn 28%", "motion": "stretches Mn–O"}, {"frequency_cm-1": 615, "symmetry": "A2u (∥ c)", "relative_intensity": 70, "raman_active": false, "kinetic_energy": "O 82%", "motion": "stretches Mn–O"}, {"frequency_cm-1": 625, "symmetry": "A1g", "relative_intensity": null, "raman_active": true, "kinetic_energy": "O 89%", "motion": "stretches Mn–O"}, {"frequency_cm-1": 646, "symmetry": "B2g", "relative_intensity": null, "raman_active": true, "kinetic_energy": "O 70%, Mn 22%", "motion": "stretches Mn–O"}, {"frequency_cm-1": 678, "symmetry": "B1u", "relative_intensity": null, "raman_active": false, "kinetic_energy": "O 74%, Mn 25%", "motion": "stretches Mn–O"}]}, "structure": {"cell": {"a": 4.809, "c": 9.223}, "sites": [["Mn", "2a", 0, 0, 0], ["Mn", "4e", 0, 0, 0.3504], ["O", "4f", 0.3162, 0.3162, 0], ["F", "8j", 0.3139, 0.3139, 0.3127]], "relaxed_in": "r²SCAN+U (U = 1.7 eV on Mn)", "starting_structure": "a calculated one from the Materials Project"}, "ground_state": {"method": "r²SCAN+U", "program": "dft", "energy_above_hull_meV_per_atom": 30, "magnetic_order": "antiferromagnetic"}, "notes_on_the_results": {"notes": ["The second strongest line, at 601 cm⁻¹, is 90% as strong as the strongest, so a small error could make them change places.", "The Born charges, as means over directions and each element's atoms, are 2.75 for Mn, −1.50 for O and −1.32 for F. A line's dipole needn't follow from the mean Born charges, since their principal values run from 1.98 to 3.82 for Mn, from −1.80 to −0.92 for O and from −2.11 to −0.69 for F.", "The remaining notes are on the crystal's structure and ground state.", "In its magnetic order, a distortion shifts atoms by up to 0.02 Å, which is averaged out in the structure that is given."]}, "run_times": {"this_property": ["r²SCAN+U finite-difference Γ-point phonons with their ground state (36 atoms, 48 k-points, spin-polarised): 9.4 min on 16 vCPUs (AMD EPYC).", "r²SCAN+U single point with Berry-phase polarisation, 28 runs (36 atoms, 54 k-points, spin-polarised): 23 to 73 s each on 16 vCPUs, summing to 26 min.", "HSE06 single point (36 atoms, 12 k-points, spin-polarised): 6.9 min on 16 vCPUs (AMD EPYC).", "HSE06 DFPT permittivity and Born charges with their ground state (36 atoms, 12 k-points, further k-points of its own for the field's response, spin-polarised): 8.3 min on 32 vCPUs (AMD EPYC).", "Together these used 16 vCPU-hours."]}}